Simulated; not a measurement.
{"formula": "ScNi3C", "space_group": "Pm-3m", "property": "orbital make-up of the electronic states", "method": {"name": "r²SCAN, with Löwdin's projections of the states", "program": "our DFT code", "known_error": "In our tests on 61 crystals, our DFT code and VASP agreed within 0.05 eV on a centre and 1 point on a share nine times in ten, but another choice of orbitals often changes a share by 10 to 60% of itself, and typically moves a centre by 0.1 eV, or by 0.3 for an early metal's d and 0.7 for a metal's p."}, "notes": ["Our DFT code projects the states on free atoms' orbitals, made orthogonal by Löwdin's method, and our own script averages over energy, so counts and shares are approximate.", "A shell's centre is the mean energy of the middle 80% of its filled states, over all its element's atoms, and its marks are the means around their 10% and 90% points. Its count includes its share of the bonds, so a formally empty shell has one too.", "Energies are from the Fermi level, and states are counted down to −12 eV, or −17 for Sc 3d and C 2p. A shell may have gaps between its marks, so its centre is a mean and needn't be a level. Weight in a distant band can pull a mark far out, and the centre too.", "Densities of states are of both spins, and are converged to about 5%, except beside narrow peaks and in dips. Those at the Fermi level are averaged over about 0.1 eV, so beside a steep edge they take in its tail.", "The rest of the states lies in shells that aren't named, such as most elements' outer s, or in no orbital, as between the atoms. Most metals' empty p shells aren't projected on, so their neighbours' counts and shares take in part of that weight.", "The d shell of Sc is wide enough to take in part of the neighbours' states, so its weight in the filled states and at the Fermi level can be too high."], "structure": {"cell": {"a": 3.841}, "sites": [["Sc", "1a", 0, 0, 0], ["Ni", "3c", 0, 0.5, 0.5], ["C", "1b", 0.5, 0.5, 0.5]], "relaxed_in": "r²SCAN", "starting_structure": "a calculated one from the Alexandria database"}, "values": {"filled_shells": {"Sc 3d": {"electrons_per_atom": 1.8, "centre_eV": -2.95, "lower_mark_eV": -5.5, "upper_mark_eV": -1.2}, "Ni 3d": {"electrons_per_atom": 8.8, "centre_eV": -2.37, "lower_mark_eV": -4.3, "upper_mark_eV": -0.9}, "C 2p": {"electrons_per_atom": 3.7, "centre_eV": -5.52, "lower_mark_eV": -7.1, "upper_mark_eV": -1.6}}, "states_at_the_fermi_level_per_eV_per_atom": 0.64, "mean_states_per_eV_per_atom_in_ranges_from_the_fermi_level": {"−1.5 to 0 eV": 0.77, "−0.3 to 0 eV": 0.57, "0 to 0.3 eV": 0.67, "0 to 1.5 eV": 0.55}, "shares_at_the_fermi_level_percent": {"Ni 3d": 62, "C 2p": 14, "Sc 3d": 13, "the rest": 12}, "states_at_the_fermi_level_per_eV_per_atom_of_its_element": {"Sc 3d": 0.4, "Ni 3d": 0.66, "C 2p": 0.44}}, "ground_state": {"method": "r²SCAN", "program": "our DFT code", "energy_above_hull_meV_per_atom": 89, "magnetic_order": "none"}, "notes_on_the_results": {"notes": ["Within 1.5 eV of the Fermi level the density of states, per eV and atom and averaged over about 0.1 eV, is highest (1.92) at −0.35 eV. It stays above half of that from −0.47 to −0.23 eV. Within 1.5 eV of the Fermi level it is lowest (0.13) at −0.80 eV."]}, "run_times": {"this_property": ["Our DFT code, r²SCAN single point with density of states (5 atoms, 9×9×9 k-mesh, 17×17×17 k-mesh for the density of states): 18 s on 4 vCPUs (Intel Xeon)."]}}